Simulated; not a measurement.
{"formula": "MoMnIr6", "space_group": "P4/mmm", "property": "Bader charges", "method": {"name": "r²SCAN, with Bader's analysis of the density", "program": "our DFT code", "known_error": "In our tests on over 100 crystals, our DFT code's and VASP's mean charges of an element differed by 0.01 e in the median, and by about 0.3 e at most, in perchlorates, where our DFT code's match a calculation with all the electrons."}, "notes": ["A Bader charge is not an oxidation state: in a salt it's usually smaller, and in an alloy it also counts how the atoms share the space.", "Our own script averages the atoms' charges, and gives any maximum of the density on a bond between two like atoms of a non-metal or metalloid to those atoms.", "Electrons between the atoms, as in an electride, count as an atom's unless the density has a maximum there.", "The values leave out spin–orbit coupling.", "The remaining notes are on the crystal's structure and ground state.", "r²SCAN can give a metal moments that are too large, or that the real one lacks, and can choose the wrong order."], "structure": {"cell": {"a": 5.439, "c": 3.845}, "sites": [["Mo", "1a", 0, 0, 0], ["Mn", "1c", 0.5, 0.5, 0], ["Ir", "2f", 0, 0.5, 0], ["Ir", "4k", 0.2479, 0.2479, 0.5]], "relaxed_in": "r²SCAN", "starting_structure": "a calculated one from the Alexandria database"}, "values": {"mean_charges_e": {"Mo": 1.26, "Mn": 1.04, "Ir": -0.38}, "mean_basin_volumes_Å3": {"Mo": 11.3, "Mn": 9.2, "Ir": 15.6}}, "ground_state": {"method": "r²SCAN", "program": "our DFT code", "energy_above_hull_meV_per_atom": 0, "magnetic_order": "ferromagnetic"}, "run_times": {"this_property": ["Our DFT code, r²SCAN single point with Bader charges (8 atoms, 896 k-points, spin-polarised): 93 s on 4 vCPUs (AMD EPYC)."]}}